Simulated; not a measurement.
{"formula": "ZrNiAl", "space_group": "P-62m", "property": "barrier to an atom's migration", "of": {"atom": "Al", "mechanism": "interstitial", "path": "the easiest"}, "method": {"name": "a search for hops in the learned potential PET-MAD, which gave no path to be calculated in r²SCAN", "program": "UPET 0.3.1 and ASE 3.30", "known_error": "For self-interstitials in our tests, plain r²SCAN was within 0.06 eV of the measured barrier in four pure metals, and 0.8 eV above it in platinum."}, "notes": ["The search ran in the learned potential PET-MAD, in a supercell of 54 atoms that repeats every 9.8 Å, with the crystal's lattice held. The interstitial and its saddles were then relaxed again in a cell of 324 atoms (15.5 Å), whose energies are given.", "Within one search, any second potential only recalculates the energies, with no atom moved, and its figures aren't given here."], "values": {"barrier_eV": null}, "structure": {"cell": {"a": 6.882, "c": 3.475}, "sites": [["Zr", "3f", 0.4093, 0, 0], ["Ni", "1a", 0, 0, 0], ["Ni", "2d", "1/3", "2/3", 0.5], ["Al", "3g", 0.7521, 0, 0.5]], "relaxed_in": "r²SCAN", "starting_structure": "a calculated one from the Materials Project"}, "ground_state": {"method": "r²SCAN", "program": "dft", "energy_above_hull_meV_per_atom": 0, "magnetic_order": "none"}, "notes_on_the_results": {"notes": ["No barrier is given, since in the learned potential PET-MAD the extra Al takes a site of Ni and pushes that atom out, which would then move on in its place.", "The interstitial is at (0.33, 0.67, 0.50), with 1 Ni at 2.36 Å, 3 Al at 2.74 to 2.85 Å and 6 Zr at 2.80 to 2.94 Å (1 atom of Ni has moved 2.5 Å).", "Energies are counted from the interstitial's lowest form. The lowest hops are one of 3.48 Å along c, with its saddle at 1.09 eV; one in which 2 atoms move together, by 4.23 and 2.61 Å, at 1.43 eV; one of 5.17 Å, at 1.44 eV; one of 3.83 Å along ⟨1 −1 0⟩, at 1.82 eV. Of 6 candidate hops, 5 were followed to a saddle, and 1 of those proved to be several hops in a row.", "As the potential relaxes them, without DFT, the hops that it followed to a saddle cross the crystal along c at 1.09 eV, which fails a check and may be far off. That figure doesn't count as a value. Every barrier, place, length and energy here, but the perfect crystal's, comes from structures that the learned potential relaxed and DFT didn't."]}, "run_times": {"this_property": ["The learned potential PET-MAD, relaxations and nudged elastic bands for an interstitial's hops, then single points of the smaller cell in PET-OMat (55 atoms, at least 5 paths, minima and saddles relaxed again with 325 atoms): 2.3 h on 16 vCPUs (AMD EPYC)."]}}